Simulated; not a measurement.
{"formula": "Rb3SmY2S6", "space_group": "C2/m", "property": "Bader charges", "method": {"name": "r²SCAN+rVV10, with Bader's analysis of the density", "program": "our DFT code", "known_error": "In our tests on ten compounds of lanthanides with 4f in the core, our DFT code's charge on the lanthanide was 0.03 to 0.08 e higher than VASP's, and no other element's differed by more."}, "notes": ["A Bader charge is not an oxidation state: in a salt it's usually smaller, and in an alloy it also counts how the atoms share the space.", "Our own script averages the atoms' charges, and gives any maximum of the density on a bond between two like atoms of a non-metal or metalloid to those atoms.", "The remaining notes are on the crystal's structure and ground state.", "Sm is calculated as trivalent, with its 4f electrons held in the core, so their moment and levels are left out. Its PAW file is pslibrary's, regenerated with an added f projector that was set by agreement with VASP.", "Sm's empty 4f level may really lie below the conduction band, and narrow the gap.", "The gap in r²SCAN+rVV10 is usually too narrow, unless a real 4f level lies inside it."], "structure": {"cell": {"a": 7.058, "b": 12.225, "c": 7.969, "beta": 107.18}, "sites": [["Rb", "2a", 0, 0, 0], ["Rb", "4g", 0, 0.3342, 0], ["Sm", "2d", 0, 0.5, 0.5], ["Y", "4h", 0, 0.1667, 0.5], ["S", "4i", 0.2268, 0, 0.6951], ["S", "8j", 0.2342, 0.3309, 0.6953]], "relaxed_in": "r²SCAN+rVV10", "starting_structure": "a calculated one from the Alexandria database"}, "values": {"mean_charges_e": {"Rb": 0.8, "Sm": 1.96, "Y": 2.04, "S": -1.41}, "mean_basin_volumes_Å3": {"Rb": 27.2, "Sm": 17.9, "Y": 14.7, "S": 33.3}}, "ground_state": {"method": "r²SCAN+rVV10", "program": "our DFT code", "energy_above_hull_meV_per_atom": 1, "magnetic_order_without_4f_moments": "none"}, "run_times": {"this_property": ["Our DFT code, r²SCAN+rVV10 single point with Bader charges (12 atoms, 108 k-points): 7 s on 16 vCPUs (AMD EPYC)."]}}